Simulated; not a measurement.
{"formula": "CoCuGa2", "space_group": "P4/mmm", "property": "electric field gradients and quadrupole couplings", "method": {"name": "r²SCAN", "program": "dft", "known_error": "In our tests on 74 crystals, none a known magnet or with a U, 83 quadrupole couplings lay typically 10% from the measured ones, but small ones can be far off, and in four salts with nearly degenerate d orbitals Fe's Mössbauer splittings were mostly 1.6 to 3 times too large."}, "notes": ["The gradients are for atoms at rest. Vzz is the tensor's principal value of largest size. A coupling is the size of eQVzz/h, for the isotope's tabulated quadrupole moment Q (Stone, IAEA, INDC(NDS)-0833, 2021).", "The gradients are those of the magnetic state, whose order, uneven filling of the orbitals or slight distortion can give a site a gradient or an asymmetry that the structure's symmetry forbids. Where it makes a site's atoms differ, the largest is given. An NQR line leaves out the hyperfine field of that order, which would split it.", "The remaining notes are on the crystal's structure and ground state.", "r²SCAN puts the magnetic metals Cr, Fe and Co too low in energy beside many of their compounds, so one that has been made can seem unstable, most of all where that element is among its competing phases.", "r²SCAN can give a metal moments that are too large, or that the real one lacks, and can choose the wrong order."], "caution": "Some of these results are doubtful; see the notes after them.", "structure": {"cell": {"a": 2.962, "c": 5.676}, "sites": [["Co", "1a", 0, 0, 0], ["Cu", "1b", 0, 0, 0.5], ["Ga", "2h", 0.5, 0.5, 0.2366]], "relaxed_in": "r²SCAN", "starting_structure": "a calculated one from the Alexandria database"}, "values": {"sites": {"Co": {"Vzz_1e21_V_per_m2": -1.03, "asymmetry": 0.0, "isotope": "59Co", "quadrupole_coupling_size_MHz": 10.5, "highest_NQR_line_MHz": 2.24}, "Cu": {"Vzz_1e21_V_per_m2": -2.33, "asymmetry": 0.0, "Vzz_axis": "along c (towards a neighbouring Co)", "isotope": "63Cu", "quadrupole_coupling_size_MHz": 12.4, "highest_NQR_line_MHz": 6.2}, "Ga": {"Vzz_1e21_V_per_m2": 0.53, "asymmetry": 0.0, "isotope": "69Ga", "quadrupole_coupling_size_MHz": 2.19, "highest_NQR_line_MHz": 1.09}}}, "ground_state": {"method": "r²SCAN", "program": "dft", "energy_above_hull_meV_per_atom": 78, "magnetic_order": "antiferromagnetic"}, "notes_on_the_results": {"notes": ["By Löwdin's projections, Cu's d orbitals hold 9.71 electrons, and dxy + dx²−y² − (dxz + dyz)/2 − dz² is +0.01, with z along the axis of Vzz. These counts move charge from anions to cations, so they compare only between sites with like neighbours, and to about 0.03 electron. A positive imbalance makes Vzz more positive, but uneven p orbitals, which aren't counted, often outweigh it.", "At Co and Ga, a coarser mesh of k-points may change the gradient by up to a quarter, or by 0.04 × 10²¹ V/m² where it is small."]}, "run_times": {"this_property": ["r²SCAN single point with electric field gradients, 2 runs (8 atoms, spin-polarised): 33 s (1,800 k-points) and 58 s (3,920 k-points) on 16 vCPUs (Intel Xeon).", "r²SCAN single point (8 atoms, 2,048 k-points, spin-polarised): 25 s on 16 vCPUs (AMD EPYC).", "Together these used 31 vCPU-minutes."]}}